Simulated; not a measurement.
{"formula": "SnO2", "space_group": "P4_2/mnm", "property": "a dopant's or impurity's charge states, levels and formation energy", "of": {"defect": "interstitial Mn"}, "series": ["Guests between the atoms in SnO2 (P4_2/mnm)", "Mn between the atoms in different crystals"], "results": {"r²SCAN": {"method": {"name": "r²SCAN supercell at one k-point, searched from several starting structures in PBEsol, corrected for its size, and set against HSE06's band edges, with the energies of the states that are stable or nearly so from a larger supercell of 144 atoms", "program": "VASP 6.6.1 for the supercells and the alignment of the band edges, and our DFT code for the host's permittivities, gap in HSE06 and competing phases, with our own scripts for the search, the relaxations and the size correction", "known_error": "As it's run here, against 10 measured levels of interstitials (all in Si or Ge), this method was 0.08 eV off on average, or 7% of the gap (18% at worst), where guessing mid-gap is 27% off. Any that it didn't find in the gap (2) count as at its edge. That passed our mark. The tests of the method as it's run here weren't blind: the calculation, and our rules for which values count, were refined after results on those cases had been seen, though nothing was fitted to them. Formation energies were checked only for 8 interstitial 3d metals in Si, and were 0.43 eV (16%) from measured ones on average, and mostly too low.", "formation_energies": "They are VASP's, all lowered by 0.23 eV, which is our DFT code's difference from it on single points at a charge of +3, each with its own elements. That is because VASP's PAW files here are lighter. At a charge of +4 the shifted energy still lies about 0.11 eV above our DFT code's."}, "values": {"host_band_gap_in_HSE06_eV": 2.85, "stable_charges": [4, 3, 2, 1], "further_charges_may_be_stable": true, "transition_levels": [{"charges": "+4/+3", "above_valence_band_eV": 0.98, "below_conduction_band_eV": 1.87}, {"charges": "+3/+2", "above_valence_band_eV": 2.2, "below_conduction_band_eV": 0.65}, {"charges": "+2/+1", "above_valence_band_eV": null, "below_conduction_band_eV": null}], "formation_energy_with_fermi_level_at_valence_band_top_eV": {"+4": -6.17, "+3": -5.19, "+2": -2.99, "+1": null}, "formation_energy_with_fermi_level_in_mid_gap_eV": -0.91, "growth_for_these_energies": {"favours_the_defect": "most", "chemical_potentials_from_elements_at_0_K_eV": {"Mn": -1.28}, "in_equilibrium_with": ["elemental Sn", "solid Mn₃O₄"]}, "unpaired_electrons": {"+4": 3, "+3": 4, "+2": 5}, "capture_of_a_carrier": {"charge_before": 4, "captures": "electron", "zero_phonon_line_eV": 1.87, "relaxation_energy_eV": 1.14, "mean_phonon_energy_meV": 60, "huang_rhys_factor": 19.2, "classical_barrier_to_nonradiative_capture_eV": 0.11, "emission_peak_if_radiative_eV": 0.72, "emission_width_at_300_K_eV": 0.68}}, "bader_charges": {"method": "Bader's partition of r²SCAN's density in our DFT code, on VASP's structures and spins, in units of e. They are usually much smaller than formal charges.", "by_the_cell's_charge": {"+4": {"guest": 1.95, "nearest_neighbours": [{"element": "O", "count": 6, "mean_charge": -1.22, "in_the_perfect_crystal": -1.31}]}, "+3": {"guest": 1.75, "nearest_neighbours": [{"element": "O", "count": 6, "mean_charge": -1.28, "in_the_perfect_crystal": -1.31}]}, "+2": {"guest": 1.47, "nearest_neighbours": [{"element": "O", "count": 6, "mean_charge": -1.31, "in_the_perfect_crystal": -1.31}]}}}, "second_code": {"method": "Our DFT code repeated the stable states in r²SCAN as single points on VASP's structures and spins, with its own PAW files and its own energies of the elements. It then searched each for a lower electronic state, with the spin free and the atoms held. The structures, the band edges, any change in a larger supercell and any hydrogen-like estimate are taken from the first calculation, so those aren't checked.", "levels_above_valence_band": {"(+4/+3)": {"VASP_eV": 0.98, "dft_eV": 1.09, "difference_as_percent_of_the_gap": 3.9}, "(+3/+2)": {"VASP_eV": 2.2, "dft_eV": 2.31, "difference_as_percent_of_the_gap": 3.8}}, "formation_energy_from_the_elements_in_mid_gap": {"dft_eV": -2.19, "difference_as_percent": -11.9}, "search_by_charge": {"+4": "It found no state more than 0.05 eV lower.", "+3": "It found no state more than 0.05 eV lower.", "+2": "It found no state more than 0.05 eV lower."}}}, "HSE06": {"method": {"name": "HSE06 supercell at one k-point, with the atoms relaxed from where r²SCAN left them after a search in PBEsol, and corrected for its size, with r²SCAN's changes of energy in a larger supercell of 144 atoms", "program": "Our DFT code, after the semilocal runs in VASP 6.6.1, with our own scripts for the search, the relaxations and the size correction", "known_error": "As it's run here, against 9 measured levels of interstitials (all in Si or Ge), this method was 0.13 eV off on average, or 12% of the gap (28% at worst), where guessing mid-gap is 26% off. Any that it didn't find in the gap (2) count as at its edge. That missed our pass mark, since it lacked over a fifth of the levels. It gave no value for 1 more. The tests of the method as it's run here weren't blind: the calculation, and our rules for which values count, were refined after results on those cases had been seen, though nothing was fitted to them."}, "values": {"host_band_gap_eV": 2.86, "stable_charges": null, "transition_levels": [{"charges": "+4/+3", "above_valence_band_eV": 0.52, "below_conduction_band_eV": 2.34}, {"charges": "+3/+2", "above_valence_band_eV": 2.04, "below_conduction_band_eV": 0.82}, {"charges": "+2/+1", "above_valence_band_eV": null, "below_conduction_band_eV": null}, {"charges": "+1/0", "above_valence_band_eV": null, "below_conduction_band_eV": null}], "capture_of_a_carrier": {"charge_before": 2, "captures": "hole", "zero_phonon_line_eV": 2.04, "relaxation_energy_eV": 1.32, "mean_phonon_energy_meV": 67, "huang_rhys_factor": 19.8, "classical_barrier_to_nonradiative_capture_eV": 0.1, "emission_peak_if_radiative_eV": null, "emission_width_at_300_K_eV": null}}}, "DD-RSH-CAM": {"method": {"name": "DD-RSH-CAM supercell at one k-point, with the atoms relaxed from where r²SCAN left them after a search in PBEsol, and corrected for its size, with r²SCAN's changes of energy in a larger supercell of 144 atoms", "program": "Our DFT code, after the semilocal runs in VASP 6.6.1, with our own scripts for the search, the relaxations and the size correction", "known_error": "As it's run here, against 9 measured levels of interstitials (all in Si or Ge), this method was 0.23 eV off on average, or 20% of the gap (54% at worst), and mostly too high, where guessing mid-gap is 26% off. Any that it didn't find in the gap (2) count as at its edge. That missed our pass mark, since it lacked over a fifth of the levels. It gave no value for 1 more. The tests of the method as it's run here weren't blind: the calculation, and our rules for which values count, were refined after results on those cases had been seen, though nothing was fitted to them."}, "values": {"host_band_gap_eV": 4.14, "stable_charges": null, "transition_levels": [{"charges": "+4/+3", "above_valence_band_eV": 0.77, "below_conduction_band_eV": 3.38}, {"charges": "+3/+2", "above_valence_band_eV": 2.56, "below_conduction_band_eV": 1.58}, {"charges": "+2/+1", "above_valence_band_eV": null, "below_conduction_band_eV": null}, {"charges": "+1/0", "above_valence_band_eV": null, "below_conduction_band_eV": null}], "capture_of_a_carrier": {"charge_before": 2, "captures": "hole", "zero_phonon_line_eV": 2.56, "relaxation_energy_eV": 1.43, "mean_phonon_energy_meV": 68, "huang_rhys_factor": 21.0, "classical_barrier_to_nonradiative_capture_eV": 0.22, "emission_peak_if_radiative_eV": 1.13, "emission_width_at_300_K_eV": 0.79}}}}, "formation_energy_from_the_elements_in_mid_gap": {"about": "The guest comes from its element at 0 K, and any atom that it replaces returns to its own, so no compound limits their chemical potentials. The Fermi level is in the middle of HSE06's gap, and each method has its own lowest charge there. The elements have r²SCAN's structures and magnetic orders in each method, but for weak moments and moves worth under 0.05 eV, and any change that r²SCAN found in a larger supercell is added in each. Unless it's noted otherwise, the r²SCAN and rev-vdW-DF2 values are VASP's, shifted by our DFT code's difference from it on single points in r²SCAN. The HSE06 value comes from the same code and supercells as its levels, with no dispersion forces. The rev-vdW-DF2 value comes from single points in VASP on r²SCAN's structures and spins, at each charge within 0.5 eV of the lowest in r²SCAN. HSE06's and rev-vdW-DF2's formation energies haven't been checked against measurements. The shift of VASP's values is 0.23 eV downwards.", "r²SCAN": {"program": "VASP, shifted towards our DFT code", "charge": 3, "energy_eV": -2.19}, "HSE06": {"no_value": "It isn't settled in this method."}, "rev-vdW-DF2": {"program": "VASP, shifted towards our DFT code", "charge": 3, "energy_eV": -1.58}, "agreement": {"on_the_sign": "they agree", "spread_eV": 0.61, "spread_as_percent_of_the_mean_size": 32}}, "explaining_quantities": {"about": "These are for the first supercell, and the charges that came out stable, except those whose energy is only an estimate. Each functional relaxes from the last one's structure, and stops once it's predicted to gain under 8 meV more (16 in r²SCAN, after its first step), so distances may be a few hundredths of an Å off its own minimum, or still the last one's. One k-point can split bonds that should be equal, by as much as 6% for a soft centre in a narrow gap, and so a splitting of that size doesn't show a real distortion. A guest's move off its site may be false too. Orbitals are Kohn–Sham ones at the supercell's one k-point, which misses the band edges, and count from that functional's own valence-band top with no correction for the cell's charge, so they aren't transition levels. The nearest atoms needn't all be bonded.", "host_band_edges_on_r²SCAN's_structure_with_the_mean_potentials_aligned": {"r²SCAN": {"valence_band_top_eV": 0.0, "conduction_band_bottom_eV": 1.8}, "HSE06": {"valence_band_top_eV": -0.92, "conduction_band_bottom_eV": 1.93}}, "host_static_permittivity_in_r²SCAN_principal_values": [9.6, 12.0, 12.0], "r²SCAN": {"moments_and_shares": "within VASP's atomic spheres", "by_charge": {"+4": {"nearest_atoms_Å": {"O": [1.84, 1.84, 1.95, 1.95, 1.95, 1.95]}, "largest_move_of_a_host_atom_Å": 0.41, "the_cell's_moment_μB": 3, "moment_on_the_guest_μB": 2.83, "highest_filled_orbital": {"eV": -0.34, "percent_on_the_guest": 0}, "lowest_empty_orbital": {"eV": 1.51, "percent_on_the_guest": 59}}, "+3": {"nearest_atoms_Å": {"O": [1.84, 1.84, 2.1, 2.1, 2.12, 2.12]}, "largest_move_of_a_host_atom_Å": 0.33, "the_cell's_moment_μB": 4, "moment_on_the_guest_μB": 3.65, "highest_filled_orbital": {"eV": 0.61, "percent_on_the_guest": 59}, "lowest_empty_orbital": {"eV": 2.06, "percent_on_the_guest": 49}}, "+2": {"nearest_atoms_Å": {"O": [1.95, 1.95, 2.2, 2.2, 2.21, 2.21]}, "largest_move_of_a_host_atom_Å": 0.3, "the_cell's_moment_μB": 5, "moment_on_the_guest_μB": 4.33, "highest_filled_orbital": {"eV": 1.84, "percent_on_the_guest": 58}, "lowest_empty_orbital": {"eV": 2.54, "percent_on_the_guest": 1}}}}, "HSE06": {"moments_and_shares": "Hirshfeld's and Voronoi's, in our DFT code", "by_charge": {"+4": {"is_settled": false, "nearest_atoms_Å": {"O": [1.83, 1.83, 1.94, 1.94, 1.94, 1.94]}, "largest_move_of_a_host_atom_Å": 0.42, "the_cell's_moment_μB": 3, "moment_on_the_guest_μB": 2.82, "highest_filled_orbital": {"eV": -0.33, "percent_on_the_guest": 0}, "lowest_empty_orbital": {"eV": 2.9, "percent_on_the_guest": 51}}, "+3": {"is_settled": false, "nearest_atoms_Å": {"O": [1.83, 1.83, 2.1, 2.1, 2.12, 2.12]}, "largest_move_of_a_host_atom_Å": 0.34, "the_cell's_moment_μB": 4, "moment_on_the_guest_μB": 3.59, "highest_filled_orbital": {"eV": 0.29, "percent_on_the_guest": 39}, "lowest_empty_orbital": {"eV": 3.47, "percent_on_the_guest": 16}}, "+2": {"is_settled": false, "nearest_atoms_Å": {"O": [1.95, 1.95, 2.21, 2.21, 2.21, 2.22]}, "largest_move_of_a_host_atom_Å": 0.3, "the_cell's_moment_μB": 5, "moment_on_the_guest_μB": 4.36, "highest_filled_orbital": {"eV": 1.78, "percent_on_the_guest": 53}, "lowest_empty_orbital": {"eV": 3.66, "percent_on_the_guest": 1}}}}, "DD-RSH-CAM": {"moments_and_shares": "Hirshfeld's and Voronoi's, in our DFT code", "by_charge": {"+5": {"is_settled": false, "nearest_atoms_Å": {"O": [1.81, 1.81, 1.92, 1.92, 1.94, 1.94]}, "largest_move_of_a_host_atom_Å": 0.42, "the_cell's_moment_μB": 4, "moment_on_the_guest_μB": 3.02, "highest_filled_orbital": {"eV": -0.25, "percent_on_the_guest": 0}, "lowest_empty_orbital": {"eV": 3.75, "percent_on_the_guest": 0}}, "+4": {"is_settled": false, "nearest_atoms_Å": {"O": [1.82, 1.82, 1.92, 1.92, 1.92, 1.92]}, "largest_move_of_a_host_atom_Å": 0.43, "the_cell's_moment_μB": 3, "moment_on_the_guest_μB": 3.01, "highest_filled_orbital": {"eV": -0.33, "percent_on_the_guest": 0}, "lowest_empty_orbital": {"eV": 4.43, "percent_on_the_guest": 49}}, "+3": {"is_settled": false, "nearest_atoms_Å": {"O": [1.81, 1.81, 2.09, 2.1, 2.11, 2.11]}, "largest_move_of_a_host_atom_Å": 0.33, "the_cell's_moment_μB": 4, "moment_on_the_guest_μB": 3.68, "highest_filled_orbital": {"eV": -0.28, "percent_on_the_guest": 20}, "lowest_empty_orbital": {"eV": 4.86, "percent_on_the_guest": 6}}, "+2": {"is_settled": false, "nearest_atoms_Å": {"O": [1.96, 1.96, 2.21, 2.21, 2.21, 2.21]}, "largest_move_of_a_host_atom_Å": 0.3, "the_cell's_moment_μB": 5, "moment_on_the_guest_μB": 4.47, "highest_filled_orbital": {"eV": 1.24, "percent_on_the_guest": 43}, "lowest_empty_orbital": {"eV": 5.02, "percent_on_the_guest": 1}}}}}, "structure": {"host": {"relaxed_in": "r²SCAN", "relaxed_by": "our DFT code", "cell": {"a": 4.759, "c": 3.201}, "sites": [["Sn", "2a", 0, 0, 0], ["O", "4f", 0.3059, 0.3059, 0]], "starting_structure": "a measured one from the Crystallography Open Database"}, "defect_in_r²SCAN": {"supercell_vectors_Å": [[9.519, 0.0, 0.0], [0.0, 9.519, 0.0], [0.0, 0.0, 9.603]], "the_16_nearest_atoms_from_the_guest_by_charge_Å": {"+4": [["O", 1.02, -1.53, 0.0], ["O", -1.02, 1.53, 0.0], ["O", 1.21, 0.73, 1.33], ["O", -1.22, -0.73, -1.33], ["O", -1.22, -0.73, 1.34], ["O", 1.21, 0.73, -1.34], ["Sn", 2.73, -0.09, 0.0], ["Sn", -2.73, 0.09, 0.0], ["Sn", -0.02, -2.54, 1.64], ["Sn", -0.02, -2.54, -1.64], ["Sn", 0.02, 2.54, -1.64], ["Sn", 0.02, 2.54, 1.65], ["O", -0.96, -3.28, 0.0], ["O", 0.96, 3.29, 0.0], ["O", 0.9, -1.48, -3.16], ["O", -0.9, 1.49, -3.16]], "+3": [["O", -1.01, 1.54, 0.0], ["O", 1.01, -1.54, 0.0], ["O", -1.32, -0.79, 1.42], ["O", 1.32, 0.79, -1.43], ["O", 1.33, 0.8, 1.44], ["O", -1.33, -0.8, -1.44], ["Sn", 2.71, -0.06, 0.0], ["Sn", -2.71, 0.06, -0.01], ["Sn", -0.03, -2.52, 1.64], ["Sn", 0.03, 2.52, 1.64], ["Sn", 0.03, 2.52, -1.65], ["Sn", -0.03, -2.52, -1.65], ["O", -0.95, -3.29, 0.0], ["O", 0.95, 3.29, 0.0], ["O", -0.91, 1.49, 3.16], ["O", 0.91, -1.49, 3.16]], "+2": [["O", -1.08, 1.62, 0.0], ["O", 1.08, -1.62, -0.01], ["O", 1.39, 0.84, 1.49], ["O", -1.38, -0.84, -1.5], ["O", -1.39, -0.85, 1.49], ["O", 1.39, 0.84, -1.5], ["Sn", -2.67, 0.06, 0.0], ["Sn", 2.67, -0.06, -0.01], ["Sn", 0.02, 2.49, 1.63], ["Sn", -0.01, -2.49, 1.63], ["Sn", 0.02, 2.49, -1.64], ["Sn", -0.01, -2.49, -1.64], ["O", -0.94, -3.3, -0.01], ["O", 0.95, 3.3, 0.0], ["O", -0.92, 1.48, 3.17], ["O", 0.93, -1.48, 3.16]]}}}, "notes": {"on all the methods": ["Charges from +5 to +1 were calculated, in a supercell of 72 atoms whose images lie 9.5 Å apart. There, at one mean-value k-point, away from Γ, VASP relaxed 52 defect structures with PBEsol, and then, with r²SCAN, the best at each charge that the defect held. A relaxation stops, often at its first step in the second functional, once it is predicted to gain under 4 meV more in the first or 8 meV in the second (16 after its first step), and that gain is counted. One that runs out of steps may have up to 50 meV left. The size correction (after Kumagai and Oba) uses a static permittivity of 9.6 to 12.0 by axis. Of the structures in PBEsol, 20 began from random places, at charges of +4, +3 and +2. Where PBEsol left other forms near the best there, the lowest few were relaxed in r²SCAN too. That stage found no clearly lower state that is counted.", "Only its likeliest places and some random ones were calculated, so a lower one may have been missed.", "A guest that takes a host atom's site, and leaves that atom between the others, can count as this defect too, but the search often misses such forms. The values aren't compared with those of the two as separate defects, which may cost less.", "Only the nearest neighbours are listed, so longer bonds may be left out.", "Every value leaves out spin–orbit coupling, which in r²SCAN hardly changes the host's gap.", "The host was relaxed with its symmetry kept. On a coarser k-mesh that both codes took, VASP's gap with the supercell's PAW files differs from our DFT code's in HSE06 by −0.016 eV (−0.5%), and in DD-RSH-CAM by −0.038 eV (−0.9%).", "DD-RSH-CAM's share of exact exchange comes from the electronic permittivity in r²SCAN, and wasn't made self-consistent. Fitted to the screening in the random-phase approximation on r²SCAN's bands, its inverse range is 1.46 Å⁻¹.", "The search can still miss a lower structure. In 91 settled defects of a random sample, twelve further random starting structures at each charge that they held lowered the least energy at some Fermi level by over 0.1 eV in 11, in r²SCAN's first supercell. The median of those falls was 0.4 eV (17% of the gap), and the largest 1.9 eV. Counting unstable charges too, 27 of 424 states fell by over 0.1 eV. This record's values include no such further random structures.", "To scale any error here, 0.1 eV is 3.5% of this crystal's gap in HSE06. The tests and other runs of ours that the methods' notes cite mostly used earlier builds of the programs."], "on r²SCAN": ["Aligned by the mean electrostatic potential, HSE06's valence-band top lies 0.92 eV below r²SCAN's, and its conduction-band bottom 0.13 eV above r²SCAN's, whose gap is 1.80 eV with the supercell's settings. Unless it is said below, a deep level stays put while those edges move, so its depth changes by that edge's shift.", "With r²SCAN, VASP also relaxed the states that are stable or nearly so in a larger supercell, of 144 atoms whose images lie 13.5 Å apart, and corrected them likewise. That changed their energies by −0.03 eV at +4, −0.01 eV at +3 and +0.03 eV at +2. The results include those changes, while the structures and the relaxation that follows a capture are the first cell's. Any other charge takes the change of the nearest one that was repeated. Counting from the valence-band top, the first cell alone gave (+4/+3) at 0.96 eV; (+3/+2) at 2.16 eV; (+2/+1) not settled; (+1/0) not settled.", "The level (+2/+1) isn't given: a further electron may well be held like the one before it, but this method can't show how deeply. It isn't known whether the defect can turn negative.", "At a charge of +3, with four unpaired electrons and 94% of the atoms' spin on one Mn, it has 6 O at 1.84 to 2.12 Å. At a charge of +2, with five unpaired electrons and 91% of the atoms' spin on one Mn, it has 6 O at 1.95 to 2.21 Å. At a charge of +4, with three unpaired electrons and 94% of the atoms' spin on one Mn, it has 6 O at 1.84 to 1.95 Å.", "From its element at 0 K, whatever else that would form, it costs 1.28 eV less.", "At a charge of +4 the defect can capture an electron from the conduction-band bottom, which frees 1.87 eV. The atoms then move, by 1.9 amu^½ Å in mass-weighted distance, and give 1.14 eV to phonons, so the emission peaks at 0.72 eV. Of that relaxation, 0.21 eV is the correction for the cell's size, mostly for the ions' polarisation beyond it. The motion and its forces are only those within the cell. By the forces that set off that motion, the phonons' mean energy is 60 meV, and so the Huang–Rhys factor is 19. That makes the band 0.61 eV wide at half its height in the cold, and 0.68 eV at 300 K. The two states' parabolas cross 0.11 eV up, which is the classical barrier to capture without light. Any error in HSE06's gap passes into these energies. Stiff modes rule the phonons' mean energy, so the Huang–Rhys factor is a lower bound. This isn't the light of a transition within Mn's own d or f shells, which wasn't calculated. In our tests of an earlier version of this method in GaN, emission peaks were 0.15 to 0.9 eV too low, or 4 to 26% of its gap.", "Where Mn has a partly filled d or f shell, its levels are less sure, since r²SCAN misplaces such a shell.", "These further numbers aren't settled. By r²SCAN's own states, at +5, +4, +3, +2 and +1, (+2/+1) lies 2.20 eV inside the conduction band.", "Whether a charge more negative than +1 is stable isn't known, since that turns on an energy that this method can't give.", "These numbers aren't settled, and are only for information. With the Fermi level at the valence-band top, the formation energy came out at −0.23 eV or less at a charge of +1 and 2.59 eV or less at 0. A bound isn't a run's energy, but that of the next charge with a weakly bound carrier added.", "No formation energy is given at a charge of +5, where the spin that lay lowest in PBEsol had some of its charge in a band, so that the one that was kept may be an excited state.", "O₂ is taken as no richer than at 1000 K and 1 bar, and all else is at 0 K. With the Fermi level less than 1.73 eV above the valence-band top its energy is below zero, so it would form until it had pushed the Fermi level back.", "The size correction reaches 3.5 eV in the first supercell, so the energy at a charge of +4 and +3 is less sure. HSE06 often makes so wide a gap too narrow, by a few tenths of an eV or, in the widest, by over 2 eV, so levels may lie further from one edge or both than is given, and one just inside the true gap may be missed. The edges' error also passes into the formation energies of charged states, and of those with a shallow or localised carrier.", "The chemical potentials rest on energies at 0 K in r²SCAN, by our DFT code, of the elements, the host and any competing phases, each relaxed within its symmetry and searched for lower magnetic states in small cells. Those phases were picked from lists of known and predicted crystals by earlier calculations and learned potentials' estimates, so one may have been missed. Unmeasured cells that seem to be only the host with a little of the guest weren't counted."], "on HSE06": ["Our DFT code then relaxed the perfect cell and seven of the defect's structures in HSE06, on the same lattice. The perfect cell's atoms hardly moved. The valence-band top and the gap of 2.86 eV are HSE06's by our DFT code for the crystal's own cell, whose atoms were relaxed likewise, but on a k-mesh and with its symmetry kept. That widened the gap by 0.01 eV.", "At each structure's end our DFT code searched for a lower electronic state, with the net spin free. The atoms were held in that search, so it can miss a state that is lower only once they have moved. At a charge of +5 it found a state 1.82 eV lower, with a net moment of 2.0 μB, which isn't counted, since a carrier is in a band or a wide orbital there, which gains too much by exchange with itself in so small a cell. At a charge of +1 it found a state 2.08 eV lower, with a net moment of 4.0 μB, which isn't counted, since a carrier is in a band or a wide orbital there, which gains too much by exchange with itself in so small a cell.", "With r²SCAN, VASP also relaxed the states that are stable or nearly so in a larger supercell, of 144 atoms whose images lie 13.5 Å apart, and corrected them likewise. That changed their energies by −0.03 eV at +4, −0.01 eV at +3 and +0.03 eV at +2. HSE06 wasn't run in that cell, and its energies at those charges are given the same changes. Any other charge takes the change of the nearest one that was repeated.", "As the Fermi level rises through the gap, the defect's charge seems to go from +4 to +3, then +2, then +1, then 0. (+4/+3) lies 0.52 eV above the valence-band top and 2.34 eV below the conduction-band bottom. (+3/+2) lies 2.04 eV above the valence-band top and 0.82 eV below the conduction-band bottom. (+2/+1) isn't settled: at a charge of +1, a further electron may well be held like the one before it, but this method can't show by how much. (+1/0) isn't settled: at a charge of +1, a further electron may well be held like the one before it, but this method can't show by how much. It isn't known whether the defect can turn negative.", "Counting from the valence-band top, the study from r²SCAN's energies, in HSE06's gap of 2.85 eV on r²SCAN's structure, has (+4/+3) at 0.98 eV; (+3/+2) at 2.20 eV; (+2/+1) not settled; (+1/0) not settled. Not all of that study's levels are settled.", "At a charge of +3, with four unpaired electrons and 90% of the atoms' spin on one Mn, it has 6 O at 1.83 to 2.12 Å. At a charge of +4, with three unpaired electrons and 93% of the atoms' spin on one Mn, it has 6 O at 1.83 to 1.94 Å. At a charge of +2, with five unpaired electrons and 87% of the atoms' spin on one Mn, it has 6 O at 1.95 to 2.22 Å.", "The defect's own relaxation in HSE06 gained 0.15 eV at +5, 0.03 eV at +4, 0.02 eV at +3, 0.02 eV at +2 and 0.10 eV at +1.", "At a charge of +2 the defect can capture a hole from the valence-band top, which frees 2.04 eV. The atoms then move, by 1.8 amu^½ Å in mass-weighted distance, and give 1.32 eV to phonons, so the emission peaks at 0.73 eV. Of that relaxation, 0.39 eV is the correction for the cell's size, mostly for the ions' polarisation beyond it. The motion and its forces are only those within the cell. By the forces that set off that motion, the phonons' mean energy is 67 meV, and so the Huang–Rhys factor is 20. That makes the band 0.70 eV wide at half its height in the cold, and 0.75 eV at 300 K. The two states' parabolas cross 0.10 eV up, which is the classical barrier to capture without light. Any error in HSE06's gap passes into these energies. Stiff modes rule the phonons' mean energy, so the Huang–Rhys factor is a lower bound. This isn't the light of a transition within Mn's own d or f shells, which wasn't calculated. By these energies so much of what the capture frees goes to phonons that it would hardly give light, so its peak and width are only for information. This hybrid's light, as it's calculated here, wasn't checked against measurement.", "Where Mn has a partly filled d or f shell, its levels are less sure, since its starting structures and spins come from semilocal functionals, and a hybrid too can misplace such a shell.", "These further numbers aren't settled. Another state at a charge of +1 isn't counted, since some of the charge is in a band. If it is counted, then by HSE06's own states, at +5, +4, +3, +2 and +1, (+2/+1) lies 0.30 eV inside the conduction band. The energy of so spread an electron depends on the cell. At its one k-point, the perfect crystal's lowest empty level lies 1.00 eV above the conduction-band bottom, and the electron gains up to 0.15 eV by exchange with itself.", "HSE06 often makes so wide a gap too narrow, by a few tenths of an eV or, in the widest, by over 2 eV, so levels may lie further from one edge or both than is given, and one just inside the true gap may be missed."], "on DD-RSH-CAM": ["Our DFT code then relaxed the perfect cell and seven of the defect's structures in DD-RSH-CAM, on the same lattice. The perfect cell's atoms moved by up to 0.01 Å, which gained 0.02 eV, and the defect's structures were given the same moves beforehand. The valence-band top and the gap of 4.14 eV are DD-RSH-CAM's by our DFT code for the crystal's own cell, whose atoms were relaxed likewise, but on a k-mesh and with its symmetry kept. That widened the gap by 0.02 eV. DD-RSH-CAM's share of exact exchange falls from 100% at short range to 24% at long range, which is the inverse of the crystal's electronic permittivity, and is half way between at 0.3 Å.", "At a charge of +5 the last holes include some on the host's atoms, up to 7.0 Å from the guest. Their level of 0.76 eV is hardly deeper, if at all, than that of a hole in the perfect crystal, which we estimate at 1.19 eV. So that charge isn't counted. Whether a charge more positive than +4 is stable isn't known.", "At each structure's end our DFT code searched for a lower electronic state, with the net spin free. The atoms were held in that search, so it can miss a state that is lower only once they have moved. For the states that count it found none more than 0.03 eV lower.", "With r²SCAN, VASP also relaxed the states that are stable or nearly so in a larger supercell, of 144 atoms whose images lie 13.5 Å apart, and corrected them likewise. That changed their energies by −0.03 eV at +4, −0.01 eV at +3 and +0.03 eV at +2. DD-RSH-CAM wasn't run in that cell, and its energies at those charges are given the same changes. Any other charge takes the change of the nearest one that was repeated.", "As the Fermi level rises through the gap, the defect's charge seems to go from +5 to +4, then +3, then +2, then +1, then 0. (+5/+4) isn't settled, and came out 0.76 eV above the valence-band top and 3.39 eV below the conduction-band bottom. (+4/+3) lies 0.77 eV above the valence-band top and 3.38 eV below the conduction-band bottom. (+3/+2) lies 2.56 eV above the valence-band top and 1.58 eV below the conduction-band bottom. (+2/+1) isn't settled: at a charge of +1, a further electron may well be held like the one before it, but this method can't show by how much. (+1/0) isn't settled: at a charge of +1, a further electron may well be held like the one before it, but this method can't show by how much. It isn't known whether the defect can turn negative.", "Counting from the valence-band top, the study from r²SCAN's energies, in HSE06's gap of 2.9 eV, has (+4/+3) at 0.98 eV; (+3/+2) at 2.20 eV; (+2/+1) not settled; (+1/0) not settled. That puts (+4/+3) 1.87 eV and (+3/+2) 0.65 eV below HSE06's conduction-band bottom. Not all of that study's levels are settled.", "At a charge of +3, with four unpaired electrons and 92% of the atoms' spin on one Mn, it has 6 O at 1.81 to 2.11 Å. At a charge of +4, with three unpaired electrons and 93% of the atoms' spin on one Mn, it has 6 O at 1.82 to 1.92 Å. At a charge of +5, with four unpaired electrons and 71% of the atoms' spin on one Mn, it has 6 O at 1.81 to 1.94 Å.", "In DD-RSH-CAM some of the charge is in a band at a charge of +1, so that state is left out.", "The defect's own relaxation in DD-RSH-CAM gained 0.95 eV at +5, 0.12 eV at +4, 0.08 eV at +3 and 0.04 eV at +2.", "At a charge of +2 the defect can capture a hole from the valence-band top, which frees 2.56 eV. The atoms then move, by 1.7 amu^½ Å in mass-weighted distance, and give 1.43 eV to phonons, so the emission peaks at 1.13 eV. Of that relaxation, 0.34 eV is the correction for the cell's size, mostly for the ions' polarisation beyond it. The motion and its forces are only those within the cell. By the forces that set off that motion, the phonons' mean energy is 68 meV, and so the Huang–Rhys factor is 21. That makes the band 0.73 eV wide at half its height in the cold, and 0.79 eV at 300 K. The two states' parabolas cross 0.22 eV up, which is the classical barrier to capture without light. Any error in DD-RSH-CAM's gap passes into these energies. Stiff modes rule the phonons' mean energy, so the Huang–Rhys factor is a lower bound. This isn't the light of a transition within Mn's own d or f shells, which wasn't calculated. This hybrid's light, as it's calculated here, wasn't checked against measurement.", "Where Mn has a partly filled d or f shell, its levels are less sure, since its starting structures and spins come from semilocal functionals, and a hybrid too can misplace such a shell. At a charge of +5 the correction for the cell's size is 3.4 eV. It takes the charge as a point, and hasn't been tested here at so high a charge, so what rests on that state is less sure than usual.", "These further numbers aren't settled. A state at a charge of +1 isn't counted, since some of the charge is in a band. If it is counted, then by DD-RSH-CAM's own states, at +5, +4, +3, +2 and +1, (+2/+1) lies 0.06 eV inside the conduction band. The energy of so spread an electron depends on the cell. At its one k-point, the perfect crystal's lowest empty level lies 1.07 eV above the conduction-band bottom, and the electron gains up to 0.45 eV by exchange with itself.", "In our tests on oxides of Zn, Cd or main-group metals, DD-RSH-CAM's gap was usually wider than the measured one, in nine of them by 0.7 eV on average. So this gap may be too wide, and levels may lie nearer one edge or both than is given.", "The search can miss holes that are trapped on separate anions, and the hybrid was given a further start for them only where its notes say so, on one choice of atoms. So a state with several holes may lie lower than any here, by some tenths of an eV or more, which would move or add levels on the valence band's side."]}, "run_times": ["HSE06 single point, with a search for lower states, in our DFT code (72 atoms): 282 s on 8 vCPUs (AMD EPYC).", "HSE06 relaxation, with a search for lower states, in our DFT code (72 atoms): 135 s on 8 vCPUs (AMD EPYC).", "HSE06 band edges of the host in our DFT code (6 atoms): 7 s on 16 vCPUs (AMD EPYC).", "HSE06 relaxation of the host's own cell in our DFT code (6 atoms): 16 s on 8 vCPUs (AMD EPYC).", "HSE06 band edges of the host in our DFT code (6 atoms): 15 s on 8 vCPUs (AMD EPYC).", "HSE06 relaxation, with a search for lower states, in our DFT code, 7 runs (73 atoms): 17 to 33 s each on one H200.", "DD-RSH-CAM single point, with a search for lower states, in our DFT code (72 atoms): 334 s on 8 vCPUs (AMD EPYC).", "DD-RSH-CAM relaxation, with a search for lower states, in our DFT code (72 atoms): 217 s on 8 vCPUs (AMD EPYC).", "DD-RSH-CAM band edges of the host in our DFT code (6 atoms): 11 s on 16 vCPUs (AMD EPYC).", "DD-RSH-CAM relaxation of the host's own cell in our DFT code (6 atoms): 16 s on 8 vCPUs (AMD EPYC).", "DD-RSH-CAM band edges of the host in our DFT code (6 atoms): 15 s on 8 vCPUs (AMD EPYC).", "DD-RSH-CAM relaxation, with a search for lower states, in our DFT code, 8 runs (72 to 73 atoms): 14 to 91 s each on one H200.", "HSE06 single point, with a search for lower states, in our DFT code (73 atoms): 13 s on one H200.", "DD-RSH-CAM single point, with a search for lower states, in our DFT code (73 atoms): 23 s on one H200.", "HSE06 single point of a reference in our DFT code (29 atoms): 1,838 s on 8 vCPUs (AMD EPYC).", "r²SCAN single point, with a search for lower states, in our DFT code, 4 runs (72 to 73 atoms): 32 to 107 s each on 8 vCPUs (AMD EPYC, Intel Xeon).", "r²SCAN single point of a reference in our DFT code (29 atoms): 104 s on 8 vCPUs (AMD EPYC)."]}